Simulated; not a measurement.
{"formula": "LiCd2InSe4", "space_group": "Cm", "property": "spin–orbit splittings at the band edges", "method": {"name": "r²SCAN with spin–orbit coupling", "program": "dft", "known_error": "In our tests on 11 semiconductors with no atom heavier than tellurium, r²SCAN's split-off energies were typically 5% under the measured ones (in Carrier and Wei, arXiv:cond-mat/0403409), while its gaps are usually too narrow, and its spin splittings have had only one test against measurement (Sakano et al., arXiv:1205.3005)."}, "notes": ["The bands, and so the gap, were made self-consistent with spin–orbit coupling, with no atom moved.", "Coordinates of k are in the reciprocal axes of the conventional cell.", "The remaining notes are on the crystal's structure and ground state.", "The gap in r²SCAN+rVV10 is typically 20 to 30% too narrow, by our tests."], "structure": {"cell": {"a": 15.678, "b": 4.241, "c": 7.392, "beta": 117.95}, "sites": [["Li", "2a", 0, 0, 0], ["Cd", "2a", 0.2463, 0, 0.8887], ["Cd", "2a", 0.7476, 0, 0.4203], ["In", "2a", 0.4993, 0, 0.4689], ["Se", "2a", 0.0534, 0, 0.7123], ["Se", "2a", 0.3109, 0, 0.2962], ["Se", "2a", 0.5594, 0, 0.2035], ["Se", "2a", 0.8195, 0, 0.8141]], "relaxed_in": "r²SCAN+rVV10", "starting_structure": "a calculated one, made by putting other elements into a structure from the Materials Project or the Crystallography Open Database and relaxing it with the learned potential PET-OMat"}, "values": {"r²SCAN_gap_without_the_coupling_eV": 1.25, "r²SCAN_gap_with_the_coupling_eV": 1.16, "valence_top_at": "near k = (0.01, 0.01, 0.01)", "conduction_bottom_at": "Γ", "valence_split_off_energy_eV": 0.35, "valence_spin_splitting_meV": 7, "valence_spin_splitting_coefficient_α_eV_Å": 0.34, "conduction_spin_splitting_meV": 0, "conduction_spin_splitting_coefficient_α_eV_Å": "under 0.05"}, "ground_state": {"method": "r²SCAN+rVV10", "program": "dft", "energy_above_hull_meV_per_atom": 17, "magnetic_order": "none"}, "notes_on_the_results": {"notes": ["Without the coupling, the valence edge at Γ has three levels within 161 meV. With it, the second pair of levels there lies 91 meV lower than the first, and the third 411 meV lower. That fits one threefold level which the crystal field has split, with a split-off energy of 346 meV, though the levels' orbitals weren't examined.", "Without the coupling, the conduction edge isn't a threefold level that lies clear of the other bands, so it gets no split-off energy.", "Spins at the valence edge: the band's two branches lie 7.1 meV apart. The edge lies 0.013 Å⁻¹ from Γ, where time reversal makes them meet, and 1.1 meV higher than the band there. Near Γ they part by 2αk, with a linear coefficient α of 0.34 eV Å along [0 1 0], 0.09 roughly along [0 0 1], and next to nothing at right angles to both. The spins keep mostly to one axis, roughly along [1 0 2]. Their component along it makes up 99% of their squared length, with each direction of k weighted by its splitting squared. But the spin–orbit field that splits the branches keeps less to one axis than the spins do, since they follow it more fully along some axes than along others. The field's share, which is the largest α² over the sum of α² along α's three principal axes, is 94%, and counts as the overall share. Rashba's pattern makes up 58% of the spins' squared length, with the same weights.", "Spins at the conduction edge: the band's two branches lie within 1 meV of each other. Near Γ they have no splitting that is linear in k, or one with a coefficient under 0.05 eV Å. The fit gives about 0.049, which is too small to be resolved here."]}, "run_times": {"this_property": ["r²SCAN single point, 2 runs (8 atoms): 12 s (48 k-points) and 27 s (200 k-points) on 4 vCPUs (Intel Xeon).", "r²SCAN single point with band energies, 2 runs (8 atoms, 48 k-points): 14 s (bands at 5 k-points) and 31 s (bands at 91 k-points) on 4 vCPUs (Intel Xeon).", "r²SCAN+SOC single point with band energies (8 atoms, 48 k-points, with a search for the band edges over many further k-points): 46 s on 16 vCPUs (AMD EPYC).", "Together these used 18 vCPU-minutes."]}}